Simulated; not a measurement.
{"formula": "K4U3PuO12", "space_group": "C2/m", "property": "Bader charges", "method": {"name": "r²SCAN+U (U = 1 eV on uranium and 1 eV on Pu), with Bader's analysis of the density", "program": "our DFT code", "known_error": "In our tests on over 100 crystals, our DFT code's and VASP's mean charges of an element differed by 0.01 e in the median, and by about 0.3 e at most, in perchlorates, where our DFT code's match a calculation with all the electrons."}, "notes": ["Sites are numbered by element in the order of the structure's list, and are given only where an element's atoms differ by 0.05 e or more.", "A Bader charge is not an oxidation state: in a salt it's usually smaller, and in an alloy it also counts how the atoms share the space.", "Our own script averages the atoms' charges, and gives any maximum of the density on a bond between two like atoms of a non-metal or metalloid to those atoms.", "The values leave out spin–orbit coupling.", "The remaining notes are on the crystal's structure and ground state.", "The ground state's moments on uranium and plutonium are the spins alone, without the orbital moments that spin–orbit coupling brings. The real moments on uranium and plutonium, and their order, may be quite different, or they may vanish.", "In our tests on UO₂, CeO₂ and CeF₃, the gap in r²SCAN+U was about 1 to 3 eV too narrow (against the measured gaps in Chen and Kaltsoyannis, J. Phys. Chem. C 126, 11426, 2022; Lukens et al., Chemical Science, 2023; and Itoh et al., Journal of Luminescence, 2009).", "With spin–orbit coupling a gap in r²SCAN+U is usually too narrow, so it needn't be nearer the real one than the gap without.", "r²SCAN+U can choose the wrong magnetic order, or give one to a crystal that really has none.", "With a U, an order of the f orbitals can distort a crystal far more than it really does."], "caution": "The crystal's structure or ground state is in some doubt; see the notes after the results.", "values": {"mean_charges_e": {"K": 0.85, "U": 2.89, "Pu": 2.48, "O": -1.22}, "charges_of_unlike_sites_e": {"U1": 3.02, "U2": 2.83}, "mean_basin_volumes_Å3": {"K": 18.5, "U": 14.9, "Pu": 16.2, "O": 15.5}}, "structure": {"cell": {"a": 8.623, "b": 12.175, "c": 7.458, "beta": 125.05}, "sites": [["K", "2a", 0, 0, 0], ["K", "2b", 0, 0.5, 0], ["K", "4f", 0.25, 0.25, 0.5], ["U", "2c", 0, 0, 0.5], ["U", "4e", 0.25, 0.25, 0], ["Pu", "2d", 0, 0.5, 0.5], ["O", "4g", 0, 0.2487, 0], ["O", "4i", 0.2337, 0, 0.4918], ["O", "8j", 0.1245, 0.1221, 0.7428], ["O", "8j", 0.1295, 0.3725, 0.7588]], "relaxed_in": "r²SCAN+U (U = 1 eV on uranium and 1 eV on Pu)", "starting_structure": "a calculated one from the Alexandria database"}, "ground_state": {"method": "r²SCAN+U", "program": "our DFT code", "energy_above_hull_meV_per_atom": 26, "magnetic_order": "antiferromagnetic"}, "notes_on_the_results": {"notes": ["The remaining notes are on the crystal's structure and ground state.", "The crystal's structure is within 0.1 Å of space group I4/mmm.", "The crystal's relaxation began in space group Im-3m with 20 atoms in the primitive cell, and didn't keep that symmetry.", "The ground state's band edges weren't searched for again with spin–orbit coupling, so its gap with that may be too wide."]}, "run_times": {"this_property": ["Our DFT code, r²SCAN+U single point with Bader charges (40 atoms, 54 k-points, spin-polarised): 1.9 min on 16 vCPUs (Intel Xeon)."]}}